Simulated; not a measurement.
{"formula": "TiMoF6", "space_group": "C2/m", "property": "electric field gradients and quadrupole couplings", "method": {"name": "r²SCAN+U (U = 1.4 eV on Ti and 2.7 eV on Mo)", "program": "dft", "known_error": "In our tests on 74 crystals, none a known magnet or with a U, 83 quadrupole couplings lay typically 10% from the measured ones, but small ones can be far off, and in four salts with nearly degenerate d orbitals Fe's Mössbauer splittings were mostly 1.6 to 3 times too large."}, "notes": ["The gradients are for atoms at rest. Vzz is the tensor's principal value of largest size. A coupling is the size of eQVzz/h, for the isotope's tabulated quadrupole moment Q (Stone, IAEA, INDC(NDS)-0833, 2021). A site's number counts its element's sites in the structure's order.", "The gradients are those of the magnetic state, whose order, uneven filling of the orbitals or slight distortion can give a site a gradient or an asymmetry that the structure's symmetry forbids. Where it makes a site's atoms differ, the largest is given. An NQR line leaves out the hyperfine field of that order, which would split it.", "The remaining notes are on the crystal's structure and ground state.", "The gap in r²SCAN+U may be too narrow, but a U on Mo or W can also open a gap in a crystal that is really a metal.", "r²SCAN+U can choose the wrong magnetic order, or give one to a crystal that really has none.", "With a U, an order of the d orbitals can distort a crystal far more than it really does."], "caution": "The crystal's structure or ground state is in some doubt; see the notes after the results.", "values": {"sites": {"Ti": {"Vzz_1e21_V_per_m2": 8.09, "asymmetry": 0.01, "Vzz_axis": "towards a neighbouring F", "isotope": "49Ti", "quadrupole_coupling_size_MHz": 48.3, "highest_NQR_line_MHz": 10.3}, "Mo": {"Vzz_1e21_V_per_m2": 3.82, "asymmetry": 0.01, "isotope": "95Mo", "quadrupole_coupling_size_MHz": 2.03, "highest_NQR_line_MHz": 0.61}, "F1": {"Vzz_1e21_V_per_m2": 11.4, "asymmetry": 0.2}, "F2": {"Vzz_1e21_V_per_m2": 10.0, "asymmetry": 0.07}, "F3": {"Vzz_1e21_V_per_m2": 11.0, "asymmetry": 0.28}}}, "structure": {"cell": {"a": 7.855, "b": 8.085, "c": 5.58, "beta": 134.69}, "sites": [["Ti", "2a", 0, 0, 0], ["Mo", "2b", 0, 0.5, 0], ["F", "4g", 0, 0.2465, 0], ["F", "4i", 0.1902, 0, 0.8986], ["F", "4i", 0.297, 0, 0.4927]], "relaxed_in": "r²SCAN+U (U = 1.4 eV on Ti and 2.7 eV on Mo)", "starting_structure": "a calculated one from the Open Quantum Materials Database"}, "ground_state": {"method": "r²SCAN+U", "program": "dft", "energy_above_hull_meV_per_atom": 15, "magnetic_order": "antiferromagnetic", "kind_of_order_is_decided_in_this_method": false}, "notes_on_the_results": {"notes": ["The remaining notes are on the crystal's structure and ground state.", "The crystal's relaxation began in space group Fm-3m with 8 atoms in the primitive cell, and didn't keep that symmetry.", "The magnetic order is undecided, since the order that was lowest in rougher runs has no final run on this structure.", "The pattern of the opposed spins is in doubt, since the order that was lowest in rougher runs seems to lack a change of structure by which the ground state gained.", "The electrons with a U may settle in several states, and this is the lowest that a search found in this cell."]}, "run_times": {"this_property": ["r²SCAN+U single point with electric field gradients (16 atoms, 192 k-points, spin-polarised): 20 s on 16 vCPUs (AMD EPYC)."]}}